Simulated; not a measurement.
{"formula": "LaCu2Sb2O4Te2", "space_group": "I4/mmm", "property": "relaxed structure and formation energy", "method": {"name": "r²SCAN+rVV10", "program": "dft", "known_error": "On layered crystals in our tests, it missed measured formation enthalpies by 0.08 eV per atom and volumes by 1.9% on average. Its competing phases and elements may have used any of our builds. Put on one zero, their energies agreed within 0.13 meV per atom in nine of ten, but about one magnetic run in fifty ended in another state."}, "notes": ["A learned potential took the relaxation's first steps, and DFT finished it. No distortion of lower symmetry was looked for, except any that an order of spins or orbitals brings, so the crystal may be unstable against one.", "The values with spin–orbit coupling rest on a further run, with no atom moved. All the others leave it out.", "The hull is built from a list of measured and predicted phases of these elements, in the same method. Most of those were relaxed by a learned potential and then loosely by DFT, which in a few left the potential's cell as it was.", "In our tests the cohesive energies of 22 transition metals missed by 0.4 eV per atom on average, and a compound carries its elements' errors in proportion.", "The states at the Fermi level are averaged over about 0.1 eV.", "Our list of phases has no other structure of this formula, so none was compared."], "values": {"formation_energy_eV_per_atom": -1.448, "energy_above_hull_meV_per_atom": 46, "cohesive_energy_eV_per_atom": 4.58, "band_gap_eV": 0.0, "states_at_fermi_level_per_eV_per_atom": 0.18, "unenhanced_sommerfeld_coefficient_mJ_per_K2_per_mol_of_atoms": 0.42, "density_g_per_cm3": 6.91, "volume_Å3_per_atom": 18.09, "magnetic_order": "none", "formation_energy_with_spin_orbit_eV_per_atom": -1.439, "band_gap_with_spin_orbit_eV": 0.0, "states_at_fermi_level_with_spin_orbit_per_eV_per_atom": 0.18, "dimensions_of_bonding": 2, "is_polar": false, "nearest_neighbours_Å": {"Sb–O": 2.18, "La–O": 2.48, "Cu–Te": 2.59}, "neighbours": {"La": "8 O at 2.48 Å [LaO₈ cube]", "Cu": "4 Te at 2.59 Å and 4 Cu at 2.75 Å [CuTe₄ tetrahedron, angles 97 to 116°]", "Sb": "4 O at 2.18 Å and 4 Te at 3.61 Å", "O": "2 Sb at 2.18 Å (127° apart) and 2 La at 2.48 Å", "Te": "4 Cu at 2.59 Å and 4 Sb at 3.61 Å"}, "shortest_distances_of_other_pairs_Å": {"La–Sb": 3.73, "La–La": 3.89, "Sb–Sb": 3.89}, "lowest_mixture_of_other_formulas": [{"formula": "La3Sb5O12", "space_group": "I-43m", "share_of_atoms": 0.606, "formation_energy_eV_per_atom": -2.41, "structure_is_from": "the Materials Project"}, {"formula": "Cu5Te4", "space_group": "Pmm2", "share_of_atoms": 0.256, "formation_energy_eV_per_atom": -0.076, "structure_is_from": "our own calculations"}, {"formula": "Sb2Te3", "space_group": "R-3m", "share_of_atoms": 0.076, "formation_energy_eV_per_atom": -0.128, "structure_is_from": "the Materials Project"}, {"formula": "Cu7Te4", "space_group": "P-3m1", "share_of_atoms": 0.062, "formation_energy_eV_per_atom": -0.071, "structure_is_from": "OQMD"}], "energy_above_that_mixture_meV_per_atom": 46}, "structure": {"cell": {"a": 3.892, "c": 26.271}, "sites": [["La", "2a", 0, 0, 0], ["Cu", "4d", 0, 0.5, 0.25], ["Sb", "4e", 0, 0, 0.4041], ["O", "8g", 0, 0.5, 0.0586], ["Te", "4e", 0, 0, 0.1848]], "relaxed_in": "r²SCAN+rVV10", "before_relaxation": {"source": "a calculated one from the Alexandria database", "space_group": "I4/mmm", "cell": {"a": 3.931, "c": 26.594}, "sites": [["La", "2a", 0, 0, 0], ["Cu", "4d", 0, 0.5, 0.25], ["Sb", "4e", 0, 0, 0.4047], ["O", "8g", 0, 0.5, 0.0579], ["Te", "4e", 0, 0, 0.1845]]}}, "notes_on_the_results": {"notes": ["Through its 8 O, La shares edges with 4 La and 8 Sb. Through its 4 Te, Cu shares edges with 4 Cu and 4 Sb, and corners with 4 Cu (Cu–Te–Cu 97°) and 8 Sb. Through its 4 O and 4 Te, Sb shares faces with 4 Sb, edges with 4 La and 4 Cu, and corners with 8 Cu and 4 Sb.", "The strongest bonds, judged by their lengths, form layers, and the shortest contact between those is Sb–Te at 3.61 Å. The longer bonds between the layers would make it count as three-dimensional if all were about 0.1 Å shorter, so calling it layered says little about how firmly the layers hold.", "The formation energy is relative to double hcp La, fcc Cu, rhombohedral Sb, O₂ molecules and trigonal Te.", "No lower state came from starting with parallel spins."]}, "run_times": {"relaxation_and_ground_state": ["The learned potential PET-MAD, first guess at the structure, which DFT may not use (11 atoms): 10 s on 4 vCPUs (AMD EPYC).", "r²SCAN+rVV10 single point, 4 runs (11 atoms): from 12 s (243 k-points, light settings) to 18 s (243 k-points, spin-polarised, light settings) on 4 vCPUs (AMD EPYC), summing to 62 s.", "r²SCAN+rVV10 relaxation, 2 runs (11 atoms): 11 s (200 k-points, 6 steps) and 16 s (484 k-points, 4 steps) on 16 vCPUs (AMD EPYC).", "r²SCAN+rVV10 single point with band energies (11 atoms, 200 k-points, bands at 119 k-points): 11 s on 16 vCPUs (AMD EPYC).", "r²SCAN+rVV10 single point with density of states (11 atoms, 144 k-points, 1,152-point k-mesh for the density of states): 11 s on 16 vCPUs (AMD EPYC).", "r²SCAN+rVV10+SOC single point with density of states (11 atoms, 144 k-points, 1,152-point k-mesh for the density of states): 26 s on 16 vCPUs (AMD EPYC).", "Together these used 25 vCPU-minutes."]}}